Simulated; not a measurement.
{"material": "HfB₂ on ZnTe(110)", "family": "semiconductors under one contact", "design": {"semiconductor": "ZnTe", "face": "(110)", "contact": "HfB2"}, "name": "HfB₂ on ZnTe(110)", "semiconductor": "ZnTe", "semiconductor_face": "(110)", "contact": "HfB2", "contact_structure": "AlB₂ type", "contact_space_group": "P6/mmm", "spin": "none, so any magnetic order is left out", "terminating_element": null, "segregated_element": null, "method": "Periodic cells of alternating semiconductor and contact, each with two interfaces and its own orientation of the contact, which takes the strain. The learned potential PET-MAD chose each cell's endings and arrangement. Our DFT code then relaxed all but the semiconductor's middle in r²SCAN (PAW, 480 eV). A barrier joins r²SCAN's Fermi level to the bulk's HSE06 band edges through the electrostatic potential in that middle, with spin–orbit coupling in the valence edge. It and the interface energy are means of the cell's two interfaces. The interface energy is against the bulk semiconductor and the strained contact, whose strain energy is the learned potential's, at the chemical potentials given, which are in the middle of any range that is left free, and against the pure element for any added atoms. That with no reservoir has each cell at the potentials that favour it least, of those that the two crystals allow. A relaxation has settled once its forces are under 0.12 eV/Å and the next step promises under 0.03 eV, or once they are under 0.35 eV/Å and two steps have gained under 0.03 eV.", "check_against_measurements": {"summary": "The calculated electron barriers were compared with 84 published values, for cleanly laid metals and a few silicides on 16 semiconductors, and their difference between two semiconductors under one contact was 0.42 eV off (root mean square), or 0.38 eV without two partly finished cases. Diamond, SiC, GaN and ZnO were then set aside, as their barriers had been 0.6 to 1.2 eV off in separate checks of changing the contact, and on the other eleven it was 0.30 eV off, against 0.58 eV for predicting none, with barriers that were 0.16 eV too low on average, and nearly 0.4 eV on ZnS, ZnTe and CdTe. The difference between two contacts on one III–V crystal was worse than predicting none, and so was that between two nitrides or other such compounds on Si or Ge. On Ge, counting a later comparison, six of the seven contacts that were calculated under 0.35 eV measure 0.49 to 0.60. The ordered alloys, InAs, GaSb, AlSb, AlP, BP, BAs, BeTe, CdSe, the polar faces of CdS, compound contacts on any of these but Si and Ge, hole barriers, interface energies and the effect of changing the face are unchecked.", "properties": {"electron barrier": {"bar": "missed, with an error in a change of 0.42 eV, against a bar of 0.40 and 1.50 for predicting no change, once two partly finished cases are counted", "least_change_taken_as_resolved": "0.45 eV"}}, "failed": {"a barrier's change between two contacts on one III–V crystal": "an error in a change of 0.22 eV, against a bar of 0.40 and 0.17 for predicting no change", "a barrier's change between two nitrides or other such compounds on Si or Ge": "an error in a change of 0.36 eV, against a bar of 0.40 and 0.26 for predicting no change"}}, "notes": ["with one cell, the barrier is that of the arrangement found, and another search could give a different one", "every interface is clean and at 0 K; the search lets the outer 3 to 4 Å of each crystal mix, which for a reactive metal can take up most or all of the contact, as that may be only 11 Å thick", "the search is short and can miss the lowest arrangement, and the barriers have no image lowering or band bending", "the k-mesh is shifted to leave out the zone's centre, so states at a band's very edge aren't sampled; a negative barrier means that the Fermi level lies in the band, and its size is rough", "VASP supplied the band edges' small steps from the k-mesh to the true extrema, and the spin–orbit shift"], "caution": "Some of these results are doubtful; see the notes after them.", "electron_barrier_eV": 0.66, "hole_barrier_eV": 1.3, "hse06_band_gap_eV": 1.96, "interface_energy_J_per_m2": 1.97, "interface_energy_with_no_reservoir_J_per_m2": 3.49, "values_are": "means over the cells", "cells_without_a_result": 0, "barrier_standard_error_eV": 0.2, "barrier_standard_error_is": "from the difference between a cell's two interfaces", "chemical_potentials_against_the_elements_eV": {"Zn": -0.57, "Te": -0.57, "Hf": -1.6, "B": -0.8}, "cells": [{"contact_face": "(10-10)", "contact_strains_percent": [-0.6, -2.5], "area_angstrom2": 105.8, "formula": "B100Hf60Te50Zn43", "electron_barrier_eV": 0.66, "hole_barrier_eV": 1.3, "interface_energy_J_per_m2": 1.97, "rough_electron_barriers_at_the_semiconductors_upper_and_lower_faces_from_the_field_in_its_middle_eV": [0.46, 0.86], "depth_of_the_deepest_atom_whose_bonding_differs_from_the_bulks_angstrom": 4.8, "k_mesh": [4, 2, 1], "largest_force_eV_per_angstrom": 0.08, "relaxation_settled": true, "thickest_mixed_layer_angstrom": 0.0, "contact_atoms": 160, "contact_atoms_over_3.6_angstrom_from_the_semiconductors": 126, "structure_from_the_learned_potential": {"lattice_angstrom": [[0.0, 6.115, 0.0], [-17.295, 0.0, 0.0], [-5.353, -2.048, 42.178]], "species": ["Hf", "Hf", "Hf", "Hf", "Hf", "Hf", "Hf", "Hf", "Hf", "Hf", "B", "B", "B", "B", "B", "B", "B", "B", "B", "B", "B", "B", "B", "B", "B", "B", "B", "B", "B", "B", "Hf", "Hf", "Hf", "Hf", "Hf", "Hf", "Hf", "Hf", "Hf", "Hf", "Zn", "Te", "Te", "Te", "Te", "Te", "Zn", "Zn", "Te", "Zn", "Te", "Te", "Te", "Te", "Zn", "Zn", "Zn", "Te", "Te", "Te", "Te", "Zn", "Zn", "Zn", "Zn", "Te", "Te", "Te", "Te", "Zn", "Zn", "Zn", "Zn", "Te", "Te", "Te", "Te", "Zn", "Zn", "Zn", "Zn", "Te", "Te", "Te", "Te", "Zn", "Zn", "Zn", "Zn", "Te", "Te", "Te", "Te", "Zn", "Zn", "Zn", "Zn", "Te", "Te", "Te", "Te", "Zn", "Zn", "Zn", "Zn", "Te", "Te", "Te", "Te", "Zn", "Zn", "Zn", "Zn", "Zn", "Zn", "Te", "Zn", "Te", "Zn", "Te", "Te", "Te", "Zn", "Zn", "Zn", "Te", "Te", "Te", "Zn", "Te", "Te", "Te", "Te", "Hf", "Hf", "Hf", "Hf", "Hf", "Hf", "Hf", "Hf", "Hf", "Hf", "B", "B", "B", "B", "B", "B", "B", "B", "B", "B", "B", "B", "B", "B", "B", "B", "B", "B", "B", "B", "Hf", "Hf", "Hf", "Hf", "Hf", "Hf", "Hf", "Hf", "Hf", "Hf", "B", "B", "B", "B", "B", "B", "B", "B", "B", "B", "B", "B", "B", "B", "B", "B", "B", "B", "B", "B", "Hf", "Hf", "Hf", "Hf", "Hf", "Hf", "Hf", "Hf", "Hf", "Hf", "B", "B", "B", "B", "B", "B", "B", "B", "B", "B", "B", "B", "B", "B", "B", "B", "B", "B", "B", "B", "Hf", "Hf", "Hf", "Hf", "Hf", "Hf", "Hf", "Hf", "Hf", "Hf", "B", "B", "B", "B", "B", "B", "B", "B", "B", "B", "B", "B", "B", "B", "B", "B", "B", "B", "B", "B"], "cartesian_positions_angstrom": [[-9.098, 2.122, -17.273], [-12.518, 2.122, -17.272], [-5.628, 2.116, -17.263], [-15.987, 2.116, -17.26], [-5.626, 5.174, -17.248], [-15.989, 5.174, -17.246], [-9.097, 5.178, -17.247], [-12.519, 5.178, -17.246], [-2.16, 2.114, -17.216], [-2.16, 5.172, -17.194], [-7.378, 3.653, -16.372], [-7.379, 0.582, -16.37], [-14.236, 3.653, -16.369], [-14.235, 0.582, -16.368], [-10.807, 0.592, -16.315], [-0.414, 0.588, -16.292], [-0.413, 3.638, -16.292], [-3.906, 3.638, -16.294], [-3.905, 0.588, -16.294], [-10.807, 3.656, -16.308], [-7.389, 2.116, -15.552], [-14.222, 2.116, -15.548], [-10.805, 2.126, -15.514], [-7.358, 5.175, -15.483], [-14.252, 5.174, -15.482], [-3.916, 5.169, -15.442], [-0.401, 5.169, -15.44], [-0.385, 2.111, -15.419], [-3.931, 2.111, -15.42], [-10.805, 5.181, -15.428], [-15.894, 3.605, -14.558], [-5.723, 3.604, -14.562], [-15.9, 0.615, -14.553], [-5.717, 0.615, -14.556], [-9.06, 0.637, -14.5], [-12.556, 0.636, -14.5], [-9.045, 3.63, -14.488], [-12.57, 3.629, -14.489], [-2.162, 0.627, -14.444], [-2.163, 3.597, -14.442], [-10.813, 5.205, -12.904], [-4.09, 5.145, -12.847], [-0.235, 5.146, -12.846], [-10.812, 2.185, -12.433], [-14.647, 2.111, -12.308], [-6.982, 2.104, -12.317], [-8.293, 5.315, -12.205], [-13.349, 5.302, -12.22], [-2.159, 2.054, -11.997], [-10.817, 3.135, -9.758], [-8.622, 4.625, -9.683], [-17.273, 4.621, -9.682], [-4.353, 4.618, -9.685], [-13.007, 4.628, -9.69], [-15.171, 3.087, -9.676], [-6.458, 3.086, -9.676], [-2.163, 3.179, -9.601], [-10.813, 1.564, -7.634], [-15.134, 1.526, -7.579], [-6.488, 1.525, -7.579], [-2.165, 1.516, -7.566], [-17.294, 6.121, -7.538], [-4.327, 6.118, -7.54], [-8.651, 0.054, -7.505], [-12.971, 0.051, -7.508], [-12.971, 4.586, -5.405], [-8.647, 4.586, -5.405], [-4.324, 4.586, -5.405], [0.0, 4.586, -5.405], [-10.809, 3.057, -5.405], [-6.486, 3.057, -5.405], [-2.162, 3.057, -5.405], [-15.133, 3.057, -5.405], [-10.809, 1.529, -3.243], [-6.486, 1.529, -3.243], [-2.162, 1.529, -3.243], [-15.133, 1.529, -3.243], [-8.647, 0.0, -3.243], [-4.324, 0.0, -3.243], [0.0, 0.0, -3.243], [-12.971, 0.0, -3.243], [-8.647, 4.586, -1.081], [-4.324, 4.586, -1.081], [0.0, 4.586, -1.081], [-12.971, 4.586, -1.081], [-6.486, 3.057, -1.081], [-2.162, 3.057, -1.081], [-15.133, 3.057, -1.081], [-10.809, 3.057, -1.081], [-6.486, 1.529, 1.081], [-2.162, 1.529, 1.081], [-15.133, 1.529, 1.081], [-10.809, 1.529, 1.081], [-4.324, 0.0, 1.081], [0.0, 0.0, 1.081], [-12.971, 0.0, 1.081], [-8.647, 0.0, 1.081], [-4.324, 4.586, 3.243], [0.0, 4.586, 3.243], [-12.971, 4.586, 3.243], [-8.647, 4.586, 3.243], [-2.162, 3.057, 3.243], [-15.133, 3.057, 3.243], [-10.809, 3.057, 3.243], [-6.486, 3.057, 3.243], [-2.162, 1.529, 5.405], [-15.133, 1.529, 5.405], [-10.809, 1.529, 5.405], [-6.486, 1.529, 5.405], [0.0, 0.0, 5.405], [-12.971, 0.0, 5.405], [-8.647, 0.0, 5.405], [-4.324, 0.0, 5.405], [-6.284, 3.456, 7.087], [-2.182, 3.499, 7.113], [-8.635, 4.502, 7.452], [-10.854, 3.054, 7.471], [-13.006, 4.547, 7.531], [-15.166, 2.974, 7.676], [-17.273, 4.717, 7.741], [-4.281, 4.83, 7.8], [-10.84, 1.537, 9.58], [-13.014, 6.135, 9.606], [-9.062, 5.828, 9.628], [-17.143, 0.196, 10.013], [-14.991, 1.676, 9.996], [-7.529, 4.653, 11.35], [-1.711, 1.368, 11.727], [-4.89, 4.697, 11.828], [-12.581, 4.74, 11.966], [-5.582, 1.638, 12.014], [-16.369, 4.634, 12.037], [-9.45, 1.621, 12.424], [-7.441, 0.072, 13.949], [-7.46, 3.145, 13.962], [-14.438, 3.153, 13.983], [-3.959, 0.09, 13.97], [-14.449, 6.144, 13.995], [-0.592, 3.096, 14.006], [-4.009, 3.144, 14.002], [-0.572, 0.058, 14.034], [-11.081, 3.183, 14.078], [-11.083, 6.151, 14.081], [-16.161, 1.591, 14.921], [-9.258, 4.662, 14.912], [-12.742, 1.599, 14.928], [-2.292, 4.652, 14.934], [-5.749, 4.664, 14.929], [-9.239, 1.603, 14.958], [-2.322, 1.605, 15.018], [-5.754, 1.603, 15.032], [-16.154, 4.64, 15.067], [-12.755, 4.652, 15.088], [-9.236, 0.068, 15.795], [-9.24, 3.138, 15.796], [-5.754, 0.072, 15.816], [-5.758, 3.134, 15.819], [-16.156, 3.111, 15.841], [-16.154, 0.066, 15.846], [-2.307, 0.067, 15.845], [-2.311, 3.131, 15.849], [-12.747, 0.076, 15.869], [-12.747, 3.116, 15.873], [-7.502, 1.603, 16.722], [-7.504, 4.661, 16.724], [-10.984, 1.601, 16.736], [-4.042, 4.66, 16.743], [-14.449, 1.596, 16.757], [-0.585, 1.596, 16.757], [-0.593, 4.651, 16.758], [-4.05, 1.601, 16.755], [-10.979, 4.659, 16.764], [-14.451, 4.652, 16.782], [-5.778, 3.136, 17.683], [-2.322, 3.13, 17.693], [-16.163, 3.116, 17.702], [-12.712, 3.118, 17.704], [-9.236, 3.128, 17.667], [-5.778, 0.066, 17.683], [-2.321, 0.067, 17.692], [-16.163, 0.073, 17.702], [-12.712, 0.077, 17.704], [-9.235, 0.074, 17.667], [-5.783, 1.599, 18.571], [-2.324, 1.597, 18.58], [-16.162, 1.595, 18.594], [-12.705, 1.596, 18.594], [-9.236, 1.599, 18.564], [-5.781, 4.657, 18.577], [-2.326, 4.655, 18.585], [-16.164, 4.652, 18.588], [-12.704, 4.654, 18.587], [-9.233, 4.656, 18.566], [-4.059, 0.071, 19.484], [-0.598, 0.071, 19.487], [-14.434, 0.07, 19.492], [-10.965, 0.072, 19.478], [-7.511, 0.072, 19.476], [-4.06, 3.129, 19.484], [-0.598, 3.127, 19.487], [-14.434, 3.126, 19.492], [-10.965, 3.128, 19.478], [-7.511, 3.13, 19.476], [-5.787, 1.599, 20.395], [-2.328, 1.598, 20.391], [-16.163, 1.597, 20.397], [-12.697, 1.598, 20.396], [-9.236, 1.598, 20.391], [-5.787, 4.656, 20.399], [-2.329, 4.656, 20.393], [-16.163, 4.655, 20.393], [-12.697, 4.655, 20.392], [-9.236, 4.656, 20.392], [-5.787, 0.069, 21.297], [-2.328, 0.069, 21.288], [-16.162, 0.069, 21.29], [-12.696, 0.068, 21.289], [-9.236, 0.068, 21.292], [-5.788, 3.126, 21.298], [-2.328, 3.126, 21.287], [-16.162, 3.126, 21.288], [-12.696, 3.126, 21.287], [-9.235, 3.126, 21.293], [-4.06, 4.656, 22.2], [-0.595, 4.656, 22.189], [-14.434, 4.656, 22.189], [-10.965, 4.656, 22.196], [-7.513, 4.656, 22.211], [-4.06, 1.599, 22.199], [-0.595, 1.6, 22.189], [-14.434, 1.6, 22.189], [-10.965, 1.599, 22.196], [-7.513, 1.598, 22.211], [-5.787, 0.068, 23.121], [-2.32, 0.069, 23.095], [-16.161, 0.071, 23.098], [-12.704, 0.069, 23.094], [-9.237, 0.067, 23.118], [-5.788, 3.124, 23.122], [-2.32, 3.126, 23.091], [-16.161, 3.128, 23.096], [-12.704, 3.127, 23.09], [-9.237, 3.125, 23.12], [-5.784, 4.65, 24.018], [-2.313, 4.649, 23.98], [-16.16, 4.651, 23.988], [-12.71, 4.649, 23.979], [-9.238, 4.65, 24.016], [-5.784, 1.597, 24.018], [-2.314, 1.603, 23.98], [-16.16, 1.607, 23.988], [-12.71, 1.603, 23.978], [-9.238, 1.597, 24.016]]}, "structure_relaxed_in_r2scan": {"lattice_angstrom": [[0.0, 6.115, 0.0], [-17.295, 0.0, 0.0], [-5.358, -2.019, 42.248]], "species": ["Hf", "Hf", "Hf", "Hf", "Hf", "Hf", "Hf", "Hf", "Hf", "Hf", "B", "B", "B", "B", "B", "B", "B", "B", "B", "B", "B", "B", "B", "B", "B", "B", "B", "B", "B", "B", "Hf", "Hf", "Hf", "Hf", "Hf", "Hf", "Hf", "Hf", "Hf", "Hf", "Zn", "Te", "Te", "Te", "Te", "Te", "Zn", "Zn", "Te", "Zn", "Te", "Te", "Te", "Te", "Zn", "Zn", "Zn", "Te", "Te", "Te", "Te", "Zn", "Zn", "Zn", "Zn", "Te", "Te", "Te", "Te", "Zn", "Zn", "Zn", "Zn", "Te", "Te", "Te", "Te", "Zn", "Zn", "Zn", "Zn", "Te", "Te", "Te", "Te", "Zn", "Zn", "Zn", "Zn", "Te", "Te", "Te", "Te", "Zn", "Zn", "Zn", "Zn", "Te", "Te", "Te", "Te", "Zn", "Zn", "Zn", "Zn", "Te", "Te", "Te", "Te", "Zn", "Zn", "Zn", "Zn", "Zn", "Zn", "Te", "Zn", "Te", "Zn", "Te", "Te", "Te", "Zn", "Zn", "Zn", "Te", "Te", "Te", "Zn", "Te", "Te", "Te", "Te", "Hf", "Hf", "Hf", "Hf", "Hf", "Hf", "Hf", "Hf", "Hf", "Hf", "B", "B", "B", "B", "B", "B", "B", "B", "B", "B", "B", "B", "B", "B", "B", "B", "B", "B", "B", "B", "Hf", "Hf", "Hf", "Hf", "Hf", "Hf", "Hf", "Hf", "Hf", "Hf", "B", "B", "B", "B", "B", "B", "B", "B", "B", "B", "B", "B", "B", "B", "B", "B", "B", "B", "B", "B", "Hf", "Hf", "Hf", "Hf", "Hf", "Hf", "Hf", "Hf", "Hf", "Hf", "B", "B", "B", "B", "B", "B", "B", "B", "B", "B", "B", "B", "B", "B", "B", "B", "B", "B", "B", "B", "Hf", "Hf", "Hf", "Hf", "Hf", "Hf", "Hf", "Hf", "Hf", "Hf", "B", "B", "B", "B", "B", "B", "B", "B", "B", "B", "B", "B", "B", "B", "B", "B", "B", "B", "B", "B"], "cartesian_positions_angstrom": [[-9.094, 2.095, -17.292], [-12.525, 2.096, -17.294], [-5.633, 2.09, -17.277], [-15.983, 2.09, -17.279], [-5.63, 5.147, -17.268], [-15.986, 5.148, -17.268], [-9.091, 5.15, -17.271], [-12.528, 5.152, -17.273], [-2.162, 2.089, -17.238], [-2.162, 5.145, -17.22], [-7.376, 3.623, -16.375], [-7.376, 0.56, -16.372], [-14.241, 3.625, -16.376], [-14.243, 0.562, -16.375], [-10.811, 0.566, -16.351], [-0.42, 0.564, -16.314], [-0.421, 3.611, -16.312], [-3.903, 3.61, -16.312], [-3.899, 0.564, -16.313], [-10.808, 3.627, -16.346], [-7.401, 2.09, -15.541], [-14.218, 2.093, -15.543], [-10.81, 2.098, -15.524], [-7.36, 5.15, -15.47], [-14.257, 5.153, -15.474], [-3.914, 5.143, -15.469], [-0.407, 5.144, -15.47], [-0.39, 2.086, -15.441], [-3.931, 2.086, -15.439], [-10.81, 5.154, -15.441], [-15.906, 3.572, -14.576], [-5.713, 3.572, -14.571], [-15.917, 0.592, -14.572], [-5.698, 0.593, -14.576], [-9.076, 0.606, -14.535], [-12.547, 0.608, -14.533], [-9.058, 3.599, -14.515], [-12.56, 3.603, -14.515], [-2.16, 0.594, -14.446], [-2.162, 3.565, -14.439], [-10.81, 5.188, -12.946], [-4.103, 5.12, -12.848], [-0.217, 5.12, -12.847], [-10.809, 2.233, -12.421], [-14.701, 2.071, -12.252], [-6.914, 2.062, -12.247], [-8.453, 5.45, -12.082], [-13.181, 5.421, -12.092], [-2.155, 2.012, -11.953], [-10.81, 3.125, -9.81], [-8.582, 4.593, -9.635], [-17.27, 4.661, -9.693], [-4.35, 4.662, -9.696], [-13.038, 4.593, -9.634], [-15.225, 3.039, -9.723], [-6.393, 3.038, -9.726], [-2.163, 3.203, -9.637], [-10.809, 1.572, -7.628], [-15.144, 1.532, -7.561], [-6.475, 1.533, -7.561], [-2.162, 1.546, -7.564], [-17.305, 6.137, -7.54], [-4.313, 6.138, -7.541], [-8.645, 0.065, -7.517], [-12.974, 0.065, -7.516], [-12.971, 4.586, -5.405], [-8.647, 4.586, -5.405], [-4.324, 4.586, -5.405], [0.0, 4.586, -5.405], [-10.809, 3.057, -5.405], [-6.486, 3.057, -5.405], [-2.162, 3.057, -5.405], [-15.133, 3.057, -5.405], [-10.809, 1.529, -3.243], [-6.486, 1.529, -3.243], [-2.162, 1.529, -3.243], [-15.133, 1.529, -3.243], [-8.647, 0.0, -3.243], [-4.324, 0.0, -3.243], [0.0, 0.0, -3.243], [-12.971, 0.0, -3.243], [-8.647, 4.586, -1.081], [-4.324, 4.586, -1.081], [0.0, 4.586, -1.081], [-12.971, 4.586, -1.081], [-6.486, 3.057, -1.081], [-2.162, 3.057, -1.081], [-15.133, 3.057, -1.081], [-10.809, 3.057, -1.081], [-6.486, 1.529, 1.081], [-2.162, 1.529, 1.081], [-15.133, 1.529, 1.081], [-10.809, 1.529, 1.081], [-4.324, 0.0, 1.081], [0.0, 0.0, 1.081], [-12.971, 0.0, 1.081], [-8.647, 0.0, 1.081], [-4.324, 4.586, 3.243], [0.0, 4.586, 3.243], [-12.971, 4.586, 3.243], [-8.647, 4.586, 3.243], [-2.162, 3.057, 3.243], [-15.133, 3.057, 3.243], [-10.809, 3.057, 3.243], [-6.486, 3.057, 3.243], [-2.162, 1.529, 5.405], [-15.133, 1.529, 5.405], [-10.809, 1.529, 5.405], [-6.486, 1.529, 5.405], [0.0, 0.0, 5.405], [-12.971, 0.0, 5.405], [-8.647, 0.0, 5.405], [-4.324, 0.0, 5.405], [-6.271, 3.447, 7.101], [-2.16, 3.508, 7.111], [-8.616, 4.501, 7.428], [-10.844, 3.063, 7.472], [-12.987, 4.548, 7.51], [-15.155, 2.982, 7.675], [-17.255, 4.722, 7.719], [-4.265, 4.827, 7.779], [-10.782, 1.538, 9.566], [-12.946, 6.106, 9.614], [-8.986, 5.852, 9.6], [-17.121, 0.237, 10.058], [-14.924, 1.658, 9.932], [-7.534, 4.63, 11.298], [-1.659, 1.378, 11.67], [-4.9, 4.708, 11.783], [-12.553, 4.748, 11.944], [-5.538, 1.631, 11.948], [-16.372, 4.641, 12.006], [-9.462, 1.627, 12.438], [-7.445, 0.075, 13.936], [-7.457, 3.143, 13.952], [-14.455, 3.179, 13.988], [-3.998, 0.097, 13.976], [-14.458, 6.119, 13.99], [-0.583, 3.109, 14.009], [-4.044, 3.136, 14.004], [-0.572, 0.061, 14.024], [-11.089, 3.185, 14.088], [-11.092, 6.156, 14.086], [-16.162, 1.595, 14.925], [-9.28, 4.666, 14.921], [-12.756, 1.605, 14.938], [-2.286, 4.655, 14.931], [-5.753, 4.668, 14.922], [-9.252, 1.606, 14.968], [-2.33, 1.612, 14.981], [-5.768, 1.607, 15.014], [-16.147, 4.645, 15.047], [-12.771, 4.655, 15.069], [-9.247, 0.069, 15.803], [-9.25, 3.145, 15.803], [-5.772, 0.078, 15.816], [-5.777, 3.137, 15.819], [-16.16, 3.118, 15.841], [-16.156, 0.07, 15.845], [-2.316, 0.074, 15.827], [-2.318, 3.133, 15.833], [-12.752, 0.078, 15.867], [-12.752, 3.124, 15.872], [-7.501, 1.605, 16.734], [-7.513, 4.664, 16.728], [-10.99, 1.603, 16.755], [-4.052, 4.663, 16.736], [-14.457, 1.599, 16.764], [-0.6, 1.599, 16.755], [-0.589, 4.656, 16.758], [-4.053, 1.604, 16.756], [-11.001, 4.661, 16.778], [-14.452, 4.656, 16.796], [-5.786, 3.14, 17.692], [-2.328, 3.134, 17.694], [-16.171, 3.118, 17.71], [-12.721, 3.12, 17.716], [-9.242, 3.13, 17.678], [-5.788, 0.07, 17.691], [-2.328, 0.071, 17.692], [-16.171, 0.078, 17.71], [-12.721, 0.081, 17.714], [-9.241, 0.078, 17.678], [-5.789, 1.603, 18.58], [-2.334, 1.602, 18.584], [-16.172, 1.599, 18.606], [-12.712, 1.601, 18.61], [-9.238, 1.603, 18.578], [-5.791, 4.661, 18.589], [-2.328, 4.659, 18.59], [-16.169, 4.657, 18.598], [-12.715, 4.658, 18.603], [-9.244, 4.661, 18.578], [-4.062, 0.073, 19.502], [-0.606, 0.073, 19.507], [-14.439, 0.073, 19.515], [-10.973, 0.073, 19.505], [-7.517, 0.074, 19.499], [-4.064, 3.132, 19.501], [-0.604, 3.129, 19.507], [-14.44, 3.127, 19.515], [-10.973, 3.13, 19.504], [-7.517, 3.132, 19.498], [-5.795, 1.602, 20.423], [-2.336, 1.601, 20.416], [-16.169, 1.601, 20.423], [-12.703, 1.601, 20.426], [-9.242, 1.602, 20.42], [-5.794, 4.659, 20.424], [-2.335, 4.659, 20.416], [-16.171, 4.658, 20.421], [-12.703, 4.659, 20.424], [-9.241, 4.659, 20.419], [-5.795, 0.073, 21.323], [-2.334, 0.073, 21.313], [-16.17, 0.073, 21.319], [-12.704, 0.073, 21.32], [-9.242, 0.072, 21.322], [-5.794, 3.13, 21.322], [-2.335, 3.131, 21.312], [-16.171, 3.13, 21.315], [-12.702, 3.129, 21.318], [-9.242, 3.13, 21.321], [-4.064, 4.659, 22.236], [-0.602, 4.658, 22.226], [-14.438, 4.657, 22.231], [-10.973, 4.658, 22.24], [-7.518, 4.658, 22.252], [-4.064, 1.601, 22.239], [-0.603, 1.604, 22.228], [-14.438, 1.603, 22.228], [-10.972, 1.601, 22.238], [-7.52, 1.6, 22.253], [-5.794, 0.071, 23.161], [-2.324, 0.072, 23.137], [-16.169, 0.074, 23.14], [-12.713, 0.073, 23.14], [-9.244, 0.072, 23.16], [-5.794, 3.13, 23.163], [-2.327, 3.131, 23.134], [-16.169, 3.13, 23.134], [-12.71, 3.129, 23.137], [-9.244, 3.128, 23.163], [-5.791, 4.653, 24.059], [-2.321, 4.654, 24.027], [-16.168, 4.651, 24.033], [-12.717, 4.652, 24.031], [-9.245, 4.653, 24.061], [-5.792, 1.604, 24.061], [-2.321, 1.608, 24.028], [-16.167, 1.612, 24.033], [-12.717, 1.607, 24.029], [-9.246, 1.603, 24.06]]}}], "notes_on_the_results": {"notes": ["in cell 1 the two interfaces together are rich in the semiconductor's anions, as the search could choose among a face's endings and add atoms; a real contact with fewer to draw on could have another barrier", "the search could add or remove atoms at the chemical potentials given, as if from a reservoir, and the interface energy includes what that gained; had the two crystals been their only source, with pure elements left over, the same cells would give 3.49 J/m², or less if those elements reacted in turn", "the calculated gap is 0.2 to 0.4 eV narrower than the measured one"]}, "run_times": ["structure search with the learned potential PET-MAD, 4 runs (127 to 253 atoms): 544 to 1,121 s each on 16 vCPUs (AMD EPYC).", "r²SCAN relaxation in our DFT code (253 atoms): 326 s on 60 vCPUs (AMD EPYC).", "r²SCAN single point in our DFT code (253 atoms): 642 s on 60 vCPUs (AMD EPYC)."]}